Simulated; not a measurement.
{"formula": "RbAuNpSe3", "space_group": "Cmcm", "property": "Bader charges", "method": {"name": "r²SCAN+rVV10, with Bader's analysis of the density", "program": "our DFT code", "known_error": "In our tests on over 100 crystals, our DFT code's and VASP's mean charges of an element differed by 0.01 e in the median, and by about 0.3 e at most, in perchlorates, where our DFT code's match a calculation with all the electrons."}, "notes": ["Sites are numbered by element in the order of the structure's list, and are given only where an element's atoms differ by 0.05 e or more.", "A Bader charge is not an oxidation state: in a salt it's usually smaller, and in an alloy it also counts how the atoms share the space.", "Our own script averages the atoms' charges, and gives any maximum of the density on a bond between two like atoms of a non-metal or metalloid to those atoms.", "The values leave out spin–orbit coupling.", "The remaining notes are on the crystal's structure and ground state.", "A partly filled 5f shell has several states in r²SCAN, and a calculation can end in one that is up to 0.1 eV per atom above the lowest, with another gap and another ranking of the magnetic orders.", "The ground state's moments on neptunium are the spins alone, without the orbital moments that spin–orbit coupling brings. The real moments on neptunium, and their order, may be quite different, or they may vanish.", "r²SCAN puts the filled 5f levels of neptunium too high and the empty ones too low, so the real gap may be much wider than r²SCAN's.", "r²SCAN+rVV10 can choose the wrong magnetic order, or give one to a crystal that really has none."], "caution": "The crystal's structure or ground state is in some doubt; see the notes after the results.", "values": {"mean_charges_e": {"Rb": 0.81, "Au": -0.17, "Np": 1.88, "Se": -0.84}, "charges_of_unlike_sites_e": {"Se1": -0.78, "Se2": -0.87}, "mean_basin_volumes_Å3": {"Rb": 27.1, "Au": 23.7, "Np": 19.9, "Se": 32.1}}, "structure": {"cell": {"a": 4.186, "b": 14.936, "c": 10.687}, "sites": [["Rb", "4c", 0, 0.2515, 0.25], ["Au", "4c", 0, 0.5438, 0.25], ["Np", "4a", 0, 0, 0], ["Se", "4c", 0, 0.9335, 0.25], ["Se", "8f", 0, 0.3722, 0.5421]], "relaxed_in": "r²SCAN+rVV10", "starting_structure": "a calculated one from the Open Quantum Materials Database"}, "ground_state": {"method": "r²SCAN+rVV10", "program": "our DFT code", "energy_above_hull_meV_per_atom": 0, "magnetic_order": "antiferromagnetic"}, "notes_on_the_results": {"notes": ["The remaining notes are on the crystal's structure and ground state.", "The ground state's band edges weren't searched for again with spin–orbit coupling, so its gap with that may be too wide."]}, "run_times": {"this_property": ["Our DFT code, r²SCAN+rVV10 single point with Bader charges (24 atoms, 60 k-points, spin-polarised): 13 min on 16 vCPUs (Intel Xeon)."]}}